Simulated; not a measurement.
{"formula": "Rb2CrSnF6", "space_group": "C2/m", "property": "effective masses", "method": {"name": "r²SCAN+U without spin–orbit coupling or phonons, as the bare bands' conductivity masses, averaged over each edge's carriers at 300 K", "program": "The DFT code and BoltzTraP2 26.3.1"}, "notes": ["A carrier's mass is the harmonic mean over directions.", "The distance to the next band is the least at one k-point, among the states within 0.1 eV of the edge.", "The masses are averaged over magnetic domains.", "The moments are held in their order, which a real crystal may have lost at 300 K. Another order, even of nearly the same energy, can halve or double a heavy mass.", "These masses can depend strongly on the U, and with the same U two codes differed by a quarter in one of our tests. Real carriers in such a crystal may hop as small polarons, which are left out.", "The remaining notes are on the crystal's structure and ground state.", "In our tests on five chlorides and bromides, the gap in r²SCAN with a U was up to 1.5 eV too narrow. We have tested no fluoride, whose gap may be several eV too narrow.", "r²SCAN+U can choose the wrong magnetic order, or give one to a crystal that really has none."], "caution": "Some of these results are doubtful; see the notes after them.", "structure": {"cell": {"a": 11.065, "b": 6.097, "c": 6.206, "beta": 122.59}, "sites": [["Rb", "4i", 0.2538, 0, 0.7614], ["Cr", "2a", 0, 0, 0], ["Sn", "2d", 0, 0.5, 0.5], ["F", "4i", 0.2522, 0, 0.2957], ["F", "8j", 0.0262, 0.2313, 0.8006]], "relaxed_in": "r²SCAN+U (U = 1 eV on Cr)", "starting_structure": "a calculated one from the Alexandria database"}, "values": {"electron_mass_mₑ": 3.2, "electron_masses_by_direction_mₑ": {"along c": 2.2, "along b": 2.4, "normal to the bc plane": 13}, "electron_density_of_states_mass_mₑ": 4.6, "effective_density_of_conduction_states_at_300_K_per_cm3": 2.5e+20, "distance_to_the_next_conduction_band_of_its_spin_eV": 0.37, "hole_mass_mₑ": 5.3, "hole_masses_by_direction_mₑ": {"at 17° from the normal to the bc plane": 3.4, "at 17° from c": 6.9, "along b": 8.2}, "hole_density_of_states_mass_mₑ": 6.0, "effective_density_of_valence_states_at_300_K_per_cm3": 3.7e+20, "distance_to_the_next_valence_band_of_its_spin_eV": 1.15}, "ground_state": {"method": "r²SCAN+U", "program": "dft", "energy_above_hull_meV_per_atom": 160, "magnetic_order": "antiferromagnetic"}, "notes_on_the_results": {"notes": ["The gap of these bands, 1.83 eV, is well under HSE06's, 3.26, but HSE06 can overstate the gaps of such compounds, so either may be the nearer.", "The magnetic cell is twice as large as the crystal's primitive cell. That folds the bands, so the next band can be the same one, brought from another wavevector."], "on_the_method": {"known_error": "We have no test on magnets or on bands as narrow as its electrons' and holes', whose masses depend strongly on the functional and the U, and whose real carriers often hop as small polarons."}}, "run_times": {"this_property": ["r²SCAN+U single point with band energies, 6 runs (20 atoms, 108 k-points, spin-polarised): from 26 s (bands at 1 k-point) to 1.7 min (bands at 291 k-points) on 16 vCPUs (Intel Xeon), summing to 7.3 min.", "BoltzTraP2, band interpolation and Boltzmann transport (20 atoms, 6 bands, 587 irreducible k-points): 7 s on 4 vCPUs (Intel Xeon).", "Together these used 2.0 vCPU-hours."]}}